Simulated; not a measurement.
{"formula": "Hg7InS6Cl5", "space_group": "P-1", "property": "relaxed structure and ground state", "method": {"name": "PBE", "program": "dft", "in_general": "The crystal is relaxed with density functional theory in a plane-wave PAW code, using PBE, a GGA functional, with spin. DFT starts from a learned potential's guess (PET-MAD or PET-OMat) where that lies near the starting structure, and from the starting structure too where the guess goes far. A few collinear magnetic orders are tried wherever a moment survives, and the relaxation keeps the starting symmetry unless such an order lowers it. All this is at 0 K, for perfectly ordered crystals, without zero-point energy, spin–orbit coupling, a Hubbard U or long-range dispersion forces."}, "structure": {"cell": {"a": 7.68, "b": 11.095, "c": 14.224, "alpha": 110.74, "beta": 107.26, "gamma": 90.77}, "sites": [["Hg", "1a", 0, 0, 0], ["Hg", "1h", 0.5, 0.5, 0.5], ["Hg", "2i", 0.0303, 0.3977, 0.6644], ["Hg", "2i", 0.2347, 0.3887, 0.9439], ["Hg", "2i", 0.2554, 0.1059, 0.5722], ["Hg", "2i", 0.3191, 0.7208, 0.9443], ["Hg", "2i", 0.3859, 0.9663, 0.2251], ["Hg", "2i", 0.3723, 0.4542, 0.2261], ["In", "2i", 0.1049, 0.8534, 0.6772], ["S", "2i", 0.0613, 0.5141, 0.8525], ["S", "2i", 0.1356, 0.2758, 0.518], ["S", "2i", 0.1413, 0.8429, 0.0653], ["S", "2i", 0.3544, 0.6091, 0.3879], ["S", "2i", 0.3633, 0.2798, 0.0639], ["S", "2i", 0.3753, 0.9247, 0.6101], ["Cl", "2i", 0.0357, 0.9379, 0.3268], ["Cl", "2i", 0.1451, 0.2054, 0.2553], ["Cl", "2i", 0.2364, 0.6385, 0.6579], ["Cl", "2i", 0.316, 0.956, 0.867], ["Cl", "2i", 0.5058, 0.3334, 0.8407]], "relaxed_in": "PBE", "starting_structure": "a measured one from the Crystallography Open Database", "before_relaxation": {"space_group": "P-1", "cell": {"a": 7.374, "b": 10.452, "c": 13.752, "alpha": 109.41, "beta": 105.26, "gamma": 93.75}, "sites": [["Hg", "1a", 0, 0, 0], ["Hg", "1h", 0.5, 0.5, 0.5], ["Hg", "2i", 0.0148, 0.3855, 0.6596], ["Hg", "2i", 0.2109, 0.3607, 0.9411], ["Hg", "2i", 0.2867, 0.1203, 0.5649], ["Hg", "2i", 0.3077, 0.7033, 0.9374], ["Hg", "2i", 0.3717, 0.9579, 0.2282], ["Hg", "2i", 0.3756, 0.4559, 0.2281], ["In", "2i", 0.1152, 0.8596, 0.675], ["S", "2i", 0.0421, 0.4943, 0.851], ["S", "2i", 0.1317, 0.2855, 0.5098], ["S", "2i", 0.1322, 0.8337, 0.0635], ["S", "2i", 0.3645, 0.6214, 0.3912], ["S", "2i", 0.3704, 0.2683, 0.071], ["S", "2i", 0.3945, 0.9292, 0.6024], ["Cl", "2i", 0.0248, 0.9227, 0.3256], ["Cl", "2i", 0.1414, 0.2077, 0.2518], ["Cl", "2i", 0.2512, 0.6418, 0.6649], ["Cl", "2i", 0.3202, 0.9719, 0.8652], ["Cl", "2i", 0.4873, 0.3219, 0.8307]]}}, "values": {"volume_Å3_per_atom": 28.23, "density_g_per_cm3": 5.85, "formation_energy_eV_per_atom": -0.472, "band_gap_eV": 1.51, "least_direct_gap_eV": 1.51, "magnetic_order": "none"}, "measured": ["Measured at an unlisted temperature: a = 7.374 Å, b = 10.452 Å, c = 13.752 Å, α = 109.41°, β = 105.26° and γ = 93.75° (Liu et al., Inorganic Chemistry, 2012; COD 4328966). The relaxed volume is 12.8% larger. In the measured cell, the relaxed fractional coordinates put the farthest atom 0.32 Å from its measured place."], "notes_on_the_results": {"notes": ["Relaxed Hg₇InS₆Cl₅: space group P-1, 38 atoms in the primitive cell, 28.23 Å³ per atom, 5.85 g/cm³", "Neighbours: Hg1 and Hg2 have 2 S at 2.37 to 2.38 Å (180° apart). Hg3 has 3 S (1 at 2.42, 1 at 2.46 and 1 at 2.82 Å, the nearest two 155° apart) and 1 Cl at 3.13 Å [HgS₃Cl, with angles of 84 to 155°]. Hg4 has 2 S at 2.39 and 2.42 Å (166° apart) and 1 Cl at 2.84 Å [HgS₂Cl, flat, with angles of 95, 99 and 166°]. Hg5 has 2 S at 2.38 and 2.39 Å (175° apart) and 2 Cl at 3.11 and 3.21 Å [HgS₂Cl₂, with angles of 81 to 175°; 1 more Cl at 3.65 Å]. Hg6 has 3 S (1 at 2.48, 1 at 2.54 and 1 at 2.67 Å) and 2 Cl at 3.17 and 3.23 Å [1 more Cl at 3.69 Å]. Hg7 has 2 S at 2.39 and 2.40 Å (175° apart) and 3 Cl (1 at 3.20, 1 at 3.23 and 1 at 3.31 Å) [1 more Cl at 3.47 Å]. Hg8 has 3 S (1 at 2.38, 1 at 2.41 and 1 at 3.25 Å, the nearest two 173° apart) and 1 Cl at 3.06 Å [HgS₃Cl, with angles of 81 to 173°; 1 more Cl at 3.34 Å]. In has 4 Cl (1 at 2.53, 2 at 2.56 and 1 at 2.58 Å) and 2 S at 2.69 and 2.74 Å [InCl₄S₂ octahedron, angles 85 to 96°]. S1 has 4 Hg (3 at 2.39 to 2.67 and 1 at 3.25 Å). S2 and S6 have 2 Hg at 2.38 to 2.42 Å (101° apart) and 1 In at 2.69 to 2.74 Å. S3 and S5 have 3 Hg at 2.38 to 2.54 Å. S4 has 3 Hg (1 at 2.37, 1 at 2.38 and 1 at 2.82 Å, the nearest two 97° apart). Cl1 and Cl4 have 1 In at 2.53 to 2.58 Å and 2 Hg at 3.11 to 3.21 Å. Cl2 and Cl3 have 1 In at 2.56 Å and 1 Hg at 3.13 to 3.23 Å (In–Cl–Hg 106 to 123°). Cl5 has 4 Hg at 2.84 to 3.31 Å. The shortest Hg–Hg distance is 3.57 Å and Hg–In 3.91 Å.", "Formation energy: −0.472 eV per atom, from bcc Hg (space group Im-3m; PBE puts this form 12 meV per atom lower than α-Hg), tetragonal In (space group I4/mmm), orthorhombic S₈ (space group Fddd) and Cl₂ molecules.", "Magnetism: no moments survive from a start with parallel spins.", "Band gap (PBE): 1.51 eV, direct, at Γ."]}, "run_times": {"this_calculation": ["The learned potential PET-MAD, first guess at the structure, which DFT may not use (38 atoms): 15 s on 4 vCPUs (AMD EPYC).", "PBE single point (38 atoms, 12 k-points, spin-polarised): 37 s on 16 vCPUs (Intel Xeon).", "PBE relaxation, 2 runs (38 atoms): 27 s (45 k-points, 2 steps) and 75 s (12 k-points, 9 steps) on 16 vCPUs.", "PBE single point with band energies, 2 runs (38 atoms, 12 k-points): 24 s (bands at 7 k-points) and 44 s (bands at 76 k-points) on 16 vCPUs.", "Together these used 56 vCPU-minutes."]}}